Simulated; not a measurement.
{"formula": "K3NaMo2O8", "space_group": "C2/c", "property": "phonon spectrum", "method": {"name": "harmonic phonons by finite displacements in r²SCAN", "program": "The DFT code for the forces and phonopy 4.13 for the interpolation, with our own scripts for the force constants and sums", "known_error": "In our tests of r²SCAN on insulators without moments, the highest optical frequency at Γ, without any longitudinal shift, was typically 1.3% from the measured one (91 crystals) and the entropy at 298 K 1.2% (62), with nine in ten within about 6 and 4%, but one soft polar mode was 30% too low."}, "notes": ["The force constants are from frozen waves at 6 distinct wavevectors, on a superlattice that is at least 11 Å across.", "The LO–TO splitting is from Born charges and ε∞ found by perturbation theory with r²SCAN.", "The sums over the modes are given whether or not the crystal survives to each temperature, and leave out anharmonicity and thermal expansion.", "An instability between the calculated wavevectors could be missed, as could a weak one to a uniform strain.", "The Debye temperature is that of a Debye spectrum with the same mean frequency, and can lie far from the usual one, which rests on the sound waves.", "The dispersion's lines are in the reciprocal axes of the conventional cell, and run from Γ up to the wave that doubles the primitive cell. A point with * is interpolated, which is least sure for the lowest branches, and can make a real mode imaginary. At ζ = 0 the longitudinal modes have their shift for that direction.", "Wavevectors q are in the reciprocal axes of the conventional cell.", "The remaining notes are on the crystal's structure and ground state.", "In a wide-gap oxide of Ti, V, Nb, Ta, Mo or W, the gap in r²SCAN is typically 0 to 15% below the measured edge of absorption, by our tests."], "structure": {"cell": {"a": 10.372, "b": 6.02, "c": 15.19, "beta": 89.42}, "sites": [["K", "4e", 0, 0.0665, 0.25], ["K", "8f", 0.1733, 0.473, 0.5844], ["Na", "4a", 0, 0, 0], ["Mo", "8f", 0.1611, 0.4754, 0.8612], ["O", "8f", 0.0733, 0.2259, 0.8764], ["O", "8f", 0.079, 0.3109, 0.4196], ["O", "8f", 0.1751, 0.4425, 0.2503], ["O", "8f", 0.1861, 0.0511, 0.0886]], "relaxed_in": "r²SCAN", "starting_structure": "a measured one from the Crystallography Open Database"}, "values": {"has_imaginary_modes": false, "highest_frequency_cm-1": 937, "optical_frequencies_at_gamma_cm-1": [34, 42, 42, 45, 51, 59, 60, 62, 66, 67, 68, 72, 76, 80, 84, 88, 96, 96, 103, 103, 105, 107, 108, 110, 110, 115, 116, 116, 117, 118, 126, 138, 144, 150, 160, 172, 173, 177, 182, 183, 185, 203, 204, 210, 218, 297, 302, 305, 305, 311, 311, 316, 322, 327, 328, 329, 331, 340, 343, 345, 349, 355, 356, 362, 370, 826, 827, 833, 834, 835, 835, 840, 845, 867, 880, 883, 914, 917, 917, 920, 937], "frequencies_at_zone_boundary_cm-1": {"q = (0, 0, 1/2)": [21, 21, 24, 24, 47, 47, 52, 52, 59, 59, 64, 64, 65, 65, 72, 72, 83, 83, 87, 87, 101, 101, 106, 106, 108, 108, 109, 109, 113, 113, 116, 116, 120, 120, 141, 141, 159, 159, 175, 175, 178, 178, 187, 187, 204, 204, 226, 226, 300, 300, 307, 307, 308, 308, 320, 320, 327, 327, 331, 331, 342, 342, 349, 349, 359, 359, 370, 370, 827, 827, 834, 834, 835, 835, 845, 845, 881, 881, 914, 914, 917, 917, 937, 937], "q = (1/2, 1/2, 1/2)": [31, 40, 45, 54, 59, 62, 67, 68, 72, 74, 75, 78, 85, 87, 89, 93, 95, 98, 101, 102, 104, 105, 106, 109, 111, 112, 113, 116, 116, 120, 126, 131, 133, 137, 138, 140, 154, 154, 171, 174, 174, 180, 188, 190, 198, 202, 209, 214, 295, 297, 302, 305, 309, 311, 319, 323, 326, 329, 333, 335, 338, 338, 345, 347, 350, 354, 358, 363, 821, 834, 838, 842, 846, 853, 864, 865, 871, 879, 903, 905, 917, 917, 918, 919], "q = (1/2, 1/2, 0)": [33, 36, 45, 49, 51, 61, 63, 64, 73, 74, 79, 84, 85, 88, 93, 93, 95, 100, 101, 103, 104, 104, 107, 109, 109, 112, 113, 115, 120, 125, 126, 129, 132, 137, 138, 140, 154, 159, 161, 173, 177, 184, 187, 189, 197, 202, 208, 214, 294, 298, 301, 304, 310, 312, 320, 324, 325, 330, 333, 334, 339, 340, 344, 345, 349, 352, 359, 366, 821, 834, 838, 842, 849, 853, 859, 863, 870, 882, 901, 906, 916, 917, 919, 919], "q = (1, 0, 0)": [37, 40, 47, 54, 59, 61, 61, 64, 67, 80, 81, 86, 87, 89, 91, 95, 96, 97, 99, 100, 103, 104, 107, 113, 114, 116, 120, 121, 123, 124, 129, 132, 134, 140, 144, 145, 147, 153, 165, 174, 178, 182, 183, 188, 196, 196, 210, 216, 299, 302, 304, 307, 309, 316, 319, 320, 321, 323, 331, 332, 334, 340, 343, 346, 350, 352, 355, 364, 830, 832, 839, 840, 855, 856, 858, 859, 873, 877, 902, 905, 915, 915, 918, 920], "q = (1, 0, 1/2)": [47, 47, 48, 48, 60, 60, 64, 64, 78, 78, 82, 82, 84, 84, 91, 91, 96, 96, 100, 100, 103, 103, 113, 113, 114, 114, 120, 120, 122, 122, 132, 132, 136, 136, 143, 143, 149, 149, 173, 173, 179, 179, 187, 187, 196, 196, 213, 213, 301, 301, 305, 305, 313, 313, 319, 319, 320, 320, 333, 333, 339, 339, 345, 345, 350, 350, 359, 359, 831, 831, 839, 839, 853, 853, 863, 863, 874, 874, 904, 904, 915, 915, 919, 919]}, "dispersion_cm-1": {"(ζ, 0, 0)": {"ζ = 0": [0, 0, 0, 34, 42, 43, 45, 51, 59, 60, 62, 66, 67, 68, 72, 76, 84, 88, 89, 96, 96, 103, 104, 105, 107, 110, 110, 115, 116, 116, 117, 118, 126, 137, 138, 143, 152, 160, 172, 173, 178, 182, 183, 188, 204, 210, 218, 222, 297, 304, 305, 305, 311, 311, 317, 322, 327, 328, 331, 337, 340, 344, 345, 349, 355, 356, 362, 371, 826, 827, 833, 835, 835, 838, 845, 866, 880, 883, 901, 914, 917, 917, 920, 937], "ζ = 1/2*": [26, 33, 36, 47, 50, 54, 57, 62, 64, 74, 77, 80, 82, 83, 83, 86, 88, 89, 95, 99, 100, 101, 102, 106, 107, 112, 114, 116, 116, 117, 124, 125, 130, 136, 140, 144, 151, 155, 167, 173, 180, 181, 186, 188, 204, 205, 211, 219, 301, 304, 306, 306, 312, 313, 319, 321, 325, 325, 331, 333, 338, 340, 345, 348, 353, 354, 356, 364, 830, 830, 834, 838, 841, 850, 853, 867, 873, 875, 903, 910, 916, 916, 919, 926], "ζ = 1": [37, 40, 47, 54, 59, 61, 61, 64, 67, 80, 81, 86, 87, 89, 91, 95, 96, 97, 99, 100, 103, 104, 107, 113, 114, 116, 120, 121, 123, 124, 129, 132, 134, 140, 144, 145, 147, 153, 165, 174, 178, 182, 183, 188, 196, 196, 210, 216, 299, 302, 304, 307, 309, 316, 319, 320, 321, 323, 331, 332, 334, 340, 343, 346, 350, 352, 355, 364, 830, 832, 839, 840, 855, 856, 858, 859, 873, 877, 902, 905, 915, 915, 918, 920]}, "(0, ζ, 0)": {"ζ = 0": [0, 0, 0, 35, 42, 42, 45, 51, 59, 60, 62, 66, 67, 68, 72, 76, 80, 84, 91, 96, 96, 103, 103, 105, 108, 109, 110, 115, 116, 116, 116, 118, 119, 126, 143, 150, 150, 160, 172, 173, 177, 182, 185, 196, 203, 210, 213, 225, 297, 302, 305, 305, 311, 314, 316, 322, 327, 329, 331, 335, 343, 345, 345, 349, 355, 356, 362, 371, 826, 827, 833, 834, 835, 838, 840, 867, 880, 882, 907, 914, 917, 918, 920, 937], "ζ = 1/2*": [35, 48, 54, 57, 60, 64, 65, 70, 76, 77, 79, 81, 83, 84, 91, 91, 94, 97, 98, 101, 102, 106, 107, 108, 108, 109, 116, 117, 119, 119, 125, 126, 130, 132, 140, 142, 154, 158, 163, 172, 178, 182, 185, 190, 202, 204, 210, 210, 295, 301, 304, 306, 310, 314, 316, 320, 325, 329, 335, 335, 339, 341, 343, 344, 349, 349, 358, 364, 826, 832, 837, 838, 849, 859, 864, 867, 868, 876, 900, 906, 917, 917, 918, 919], "ζ = 1": [37, 40, 47, 54, 59, 61, 61, 64, 67, 80, 81, 86, 87, 89, 91, 95, 96, 97, 99, 100, 103, 104, 107, 113, 114, 116, 120, 121, 123, 124, 129, 132, 134, 140, 144, 145, 147, 153, 165, 174, 178, 182, 183, 188, 196, 196, 210, 216, 299, 302, 304, 307, 309, 316, 319, 320, 321, 323, 331, 332, 334, 340, 343, 346, 350, 352, 355, 364, 830, 832, 839, 840, 855, 856, 858, 859, 873, 877, 902, 905, 915, 915, 918, 920]}, "(0, 0, ζ)": {"ζ = 0": [0, 0, 0, 34, 42, 44, 45, 51, 59, 60, 62, 67, 67, 68, 72, 78, 81, 84, 89, 96, 96, 103, 103, 105, 107, 108, 110, 110, 115, 116, 116, 117, 118, 126, 138, 143, 158, 160, 172, 173, 177, 182, 183, 189, 204, 204, 218, 234, 297, 302, 305, 305, 311, 311, 316, 322, 327, 328, 329, 331, 340, 345, 347, 349, 356, 362, 369, 371, 826, 827, 833, 835, 835, 835, 845, 845, 880, 883, 914, 914, 917, 917, 937, 937], "ζ = 1/4*": [11, 12, 27, 30, 36, 44, 49, 52, 60, 62, 62, 66, 67, 71, 73, 75, 76, 82, 84, 98, 100, 102, 104, 105, 107, 109, 109, 110, 114, 115, 117, 117, 118, 124, 140, 143, 158, 160, 173, 174, 176, 181, 185, 189, 204, 204, 220, 232, 298, 301, 305, 306, 310, 310, 318, 322, 327, 328, 330, 332, 340, 344, 348, 349, 357, 361, 369, 370, 826, 827, 833, 834, 835, 835, 845, 845, 880, 882, 914, 914, 917, 917, 937, 937], "ζ = 1/2": [21, 21, 24, 24, 47, 47, 52, 52, 59, 59, 64, 64, 65, 65, 72, 72, 83, 83, 87, 87, 101, 101, 106, 106, 108, 108, 109, 109, 113, 113, 116, 116, 120, 120, 141, 141, 159, 159, 175, 175, 178, 178, 187, 187, 204, 204, 226, 226, 300, 300, 307, 307, 308, 308, 320, 320, 327, 327, 331, 331, 342, 342, 349, 349, 359, 359, 370, 370, 827, 827, 834, 834, 835, 835, 845, 845, 881, 881, 914, 914, 917, 917, 937, 937]}}, "density_of_states": {"bin_width_cm-1": 50, "percent_of_modes": [4, 19, 20, 10, 4, 2, 18, 4, 0, 0, 0, 0, 0, 0, 0, 0, 6, 6, 7]}, "mean_frequency_cm-1": 311, "mean_frequency_by_element_cm-1": {"K": 118, "Na": 189, "Mo": 289, "O": 404}, "debye_temperature_of_the_mean_frequency_K": 596, "widest_gap_cm-1": 450, "branch_groups": [{"branches": 48, "range_cm-1": [0, 234], "kinetic_energy_percent": {"K": 37, "O": 35, "Mo": 15, "Na": 12}}, {"branches": 20, "range_cm-1": [294, 371], "kinetic_energy_percent": {"O": 88, "Mo": 11}}, {"branches": 10, "range_cm-1": [821, 883], "kinetic_energy_percent": {"O": 80, "Mo": 20}}, {"branches": 6, "range_cm-1": [892, 937], "kinetic_energy_percent": {"O": 93}}], "zero_point_energy_meV_per_atom": 57.8, "vibrational_free_energy_meV_per_atom": {"50 K": 57, "100 K": 53, "200 K": 37, "298 K": 12, "600 K": -103, "1000 K": -311}, "vibrational_entropy_J_per_K_mol_atoms": {"50 K": 3.8, "100 K": 10.4, "200 K": 20.9, "298 K": 28.4, "600 K": 43.5, "1000 K": 55.7}, "isochoric_heat_capacity_J_per_K_mol_atoms": {"50 K": 6.7, "100 K": 12.4, "200 K": 17.5, "298 K": 19.9, "600 K": 23.1, "1000 K": 24.2}, "isochoric_specific_heat_at_298_K_J_per_g_K": 0.607, "mean_on_site_force_constant_N_per_m": {"K": 38, "Na": 51, "Mo": 993, "O": 246}, "rms_displacement_along_one_axis_at_298_K_Å": {"K": 0.157, "Na": 0.126, "Mo": 0.112, "O": 0.173}, "rms_displacement_along_one_axis_at_0_K_Å": {"K": 0.066, "Na": 0.066, "Mo": 0.041, "O": 0.077}, "rms_displacement_by_axis_at_298_K_Å": {"K": {"a": 0.177, "b": 0.156, "c": 0.136}, "Na": {"a": 0.121, "b": 0.126, "c": 0.129}, "Mo": {"a": 0.119, "b": 0.114, "c": 0.103}, "O": {"a": 0.189, "b": 0.169, "c": 0.159}}}, "ground_state": {"method": "r²SCAN", "program": "dft", "energy_above_hull_meV_per_atom": 1, "magnetic_order": "none"}, "notes_on_the_results": {"notes": ["The optical frequencies at Γ are without the shift of the longitudinal modes, which takes none above the highest.", "The zone's boundary is listed only where a wave doubles the cell. The softest mode there has 42% of its kinetic energy on Mo, 28% on O and 26% on K, and moves the atoms mostly along a."]}, "run_times": {"this_property": ["r²SCAN single point (28 atoms, 32 k-points): 14 s on 4 vCPUs (AMD EPYC).", "r²SCAN single point, 200 runs: from 9 s (28 atoms, 32 k-points) to 30 s (56 atoms, 16 k-points) on 16 vCPUs, summing to 64 min.", "r²SCAN DFPT permittivity and Born charges with their ground state (28 atoms, 24 k-points, further k-points of its own for the field's response): 15 s on 16 vCPUs (AMD EPYC).", "phonopy, phonon spectrum and thermal properties from given force constants (28 atoms): 7 s on 4 vCPUs (AMD EPYC).", "phonopy, phonon density of states from given force constants (28 atoms): 3 s on 4 vCPUs (AMD EPYC).", "phonopy, phonon dispersion from given force constants (28 atoms): 2 s on 4 vCPUs (AMD EPYC).", "Together these used 17 vCPU-hours."]}}